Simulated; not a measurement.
{"formula": "RbNa2MnBr6", "space_group": "P1", "property": "magnetic ground state among collinear orders", "method": {"name": "r²SCAN+U+rVV10 (U = 1.7 eV on Mn)", "program": "dft", "known_error": "On oxides and halides with a U in our tests, it told rightly whether a magnet has a net moment or is an antiferromagnet in 158 of 184, missed measured ordered moments by 0.3 μB on average, and gave an order to 10 of 11 that really have none. Its competing phases and elements may have used any of our builds. Put on one zero, their energies agreed within 0.13 meV per atom in nine of ten, but about one magnetic run in fifty ended in another state."}, "notes": ["The moments are spins alone, and a site's is that within a sphere whose radius is about 0.4 of its atom's shortest bond.", "A label such as Br2 counts that element's sites, in the structure's order.", "In our tests on five chlorides and bromides, the gap in r²SCAN with a U was up to 1.5 eV too narrow."], "caution": "Some of these results are doubtful; see the notes after them.", "values": {"magnetic_order": "ferromagnetic", "kind_of_order_is_decided_in_this_method": true, "net_moment_μB_per_formula_unit": 4.0, "magnetisation_T": 0.15, "site_moments_μB": {"Mn": 4.0, "Br2": -0.08, "Br3": -0.04, "Br6": -0.08}, "list_of_orders": [{"order": "parallel spins", "energy_meV_per_magnetic_atom": 0}, {"order": "spins opposed in none of the Mn–Mn pairs at 7.00 Å and half at 7.20 Å", "energy_meV_per_magnetic_atom": 1.8}, {"order": "spins opposed in all of the Mn–Mn pairs at 7.00 Å and all at 7.20 Å", "energy_meV_per_magnetic_atom": 2.6}, {"order": "spins opposed in all of the Mn–Mn pairs at 7.00 Å and half at 7.20 Å", "energy_meV_per_magnetic_atom": 2.9}]}, "structure": {"cell": {"a": 6.995, "b": 7.196, "c": 7.202, "alpha": 68.04, "beta": 68.03, "gamma": 74.34}, "sites": [["Rb", "1a", 0, 0, 0], ["Na", "1a", 0.2596, 0.1997, 0.3168], ["Na", "1a", 0.6445, 0.6721, 0.9161], ["Mn", "1a", 0.1907, 0.6141, 0.6024], ["Br", "1a", 0.0449, 0.5047, 1.0054], ["Br", "1a", 0.4216, 0.8146, 0.6077], ["Br", "1a", 0.4881, 0.4426, 0.3699], ["Br", "1a", 0.5001, 0.0533, 0.9818], ["Br", "1a", 0.9414, 0.9381, 0.5112], ["Br", "1a", 0.9458, 0.4293, 0.5948]], "relaxed_in": "r²SCAN+U+rVV10 (U = 1.7 eV on Mn)", "starting_structure": "a calculated one from the Alexandria database"}, "ground_state": {"method": "r²SCAN+U+rVV10", "program": "dft", "energy_above_hull_meV_per_atom": 99}, "notes_on_the_results": {"notes": ["By their coarse meshes of k-points, the list's energies can be several meV off.", "The crystal's relaxation moved far from the starting structure.", "This is the lowest state found from 13 collinear starts. The list's distances and energies, per Mn, are from rougher runs with fewer k-points, on the structure relaxed from parallel spins. With the full k-points, and relaxed only where that promised a gain, the best other state lies 1.8 meV per Mn higher. The list leaves out further states, from +3.3 up.", "The electrons with a U may settle in several states, and this is the lowest that a search found in this cell."]}}